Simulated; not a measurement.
{"step": "Cu(hfac)2* → Cu(hfac)* + hfac*", "covered_by": "CH3*, 7 in the cell, or 3.8 a nm²", "abbreviations": {"hfac": "hexafluoroacetylacetonate, C5HO2F6"}, "face": "θ-CuAl₂(001)", "about": "Part of a network of reactions for the thermal atomic layer deposition of CuAl2 on itself. The slab was cut from the crystal at rev-vdW-DF2's lattice (a = 6.044, c = 4.870 Å), and is 7.1 Å thick, with its lowest 55% of atoms held and Al outermost. In rev-vdW-DF2 it had the lowest surface energy of 29 endings of 9 low-index faces that aren't polar, each in its smallest cell, at chemical potentials midway between those of the film's equilibria with its two neighbouring solids. In rev-vdW-DF2's tests of this slab with Cl, CO and an adatom, a finer k-mesh than the energies' moved an energy of adsorption by up to 0.07 eV (5.8%), a wider cell (where the site was the same) by 0.02 eV (1.8%), and more held layers by 0.10 eV (8.0%), where the percentages are of those energies' mean size. The film is taken to be this form of the crystal, though it may grow in another, or be amorphous.", "method": "Plane-wave PAW DFT in our DFT code. rev-vdW-DF2 made the structures and vibrations, from starts that learned potentials proposed, and r²SCAN+rVV10, optB88-vdW and RPBE are single points on those structures. optB88-vdW is close kin to rev-vdW-DF2, so their agreement shows little. RPBE has no dispersion, so it binds large fragments too weakly, to the slab and to each other. A star marks what is adsorbed. Energies are electronic, with no zero-point energy unless they say so. PET-MAD ran with D3 dispersion. The slab is Al80Cu30, with its lowest 60 atoms held, in a cell of 1.83 nm² by 25 Å, with a dipole correction. Its k-mesh is 2×2 shifted for structures and 3×3 for energies, which are extrapolated from a Gaussian smearing of 0.2 eV. Each energy had a search for lower electronic states. rev-vdW-DF2's also tested for a magnet, and the other methods have spin only where it found one. In a bond or a structure the slab's atoms are marked (s) and the layer's (l), and z is from the slab's highest atom under the layer alone. Atoms count as bonded within 1.22 times the sum of their covalent radii plus 0.1 Å, and hollows of different stacking aren't told apart. Wavenumbers are with the slab held still, so by the reduced mass the stretch of a bond to one of its atoms is too low, by up to about half where that atom is much the lighter. The layer is held still too, so the stretch of a heavy atom's bond to one of its light atoms can be several times too low. The layer's copies are spectators, and whatever the equation names is added to them. Every structure has that same count, which stay whole on the slab but are arranged anew, and its energy is taken against the layer alone, as its own search arranged it, which needn't be the lowest way. What is added can squeeze the spectators into the rest of a small cell, which can cost more than on a wide face at this coverage. Only a metal atom that is added, bare or in a complex, may bond to spectators, and not if one of its ligands is their like. Any other bond to one counts as another species, and so as another step. Whether such a layer would form, or last at a process's temperature, isn't tested here. Each reactant and product is at its lowest found, in a cell of its own with the whole layer. But Cu(hfac)2* was sought by landing the free molecule, so a lower form may lie behind a barrier. A path may pass through such a form, and the values still count from the given one.", "the_layer_alone_in_rev-vdW-DF2": {"copies_by_their_bonds": {"C to 1 Al": 7}, "it_rebuilds_the_face": "It moves atoms of the slab by up to about 0.9 Å."}, "search": "The learned potential PET-MAD began 32 scans, tried tops in 64 further arrangements of the spectators, and refined the lowest. DFT tried 2 of its lowest paths, and a lower one may exist. Moves between sites, of the spectators too, are taken to be faster than the step.", "known_errors": ["Against 15 barriers of small molecules on Ru, Rh, Ir and NiAl, derived from measurements (three are those of functionals that match molecular beams, one of them RPBE), the mean absolute error was 0.41 eV (46% of the mean size) in rev-vdW-DF2, 0.50 (55%) in r²SCAN+rVV10, 0.35 (39%) in optB88-vdW and 0.16 (18%) in RPBE. On average rev-vdW-DF2 put the 7 from the gas 0.56 eV (77%) too low, the 5 splittings on the surface 0.29 eV (31%) too low and the 3 recombinations 0.28 eV (22%) too high. In rev-vdW-DF2, 29 differences between them of over 0.2 eV (0.87 on average) were 58% off, and 86% had the right sign. So rev-vdW-DF2 missed our pass mark (0.2 eV and 25%, with differences under 50% off and 85% right in sign). RPBE met it. Trends between faces are barely tested. No measured case had a halogen, a precursor or a large ligand, or was on Mo or a silicide.", "In all 26 whole reactions that were checked against tabulated enthalpies (of metal halides, carbonyls and RuO₄), all four methods put the way from the gaseous precursor to the film too far uphill, by a mean 1.6 to 1.9 eV a molecule (47% to 57% of the mean size). Their spread doesn't show this error, and how it's shared among the steps is unknown.", "That check is of clean faces. Among spectators only two values were checked, water's binding among O on Ru and CO's barrier to burning among O on Rh (with 0.44 of a layer, against the measured 0.5), and the mean absolute error was 0.18 eV (20% of the mean size) in rev-vdW-DF2, 0.33 (37%) in r²SCAN+rVV10, 0.18 (21%) in optB88-vdW and 0.27 (30%) in RPBE. These are too few for a pass.", "A lower arrangement may exist. A fragment that is no step's reactant has seldom had such a start.", "Of 161 random states and tops on covered faces, a search twice as long from another seed found one lower by over 0.1 eV for 29 (18%), by 1.12 eV at most, and only a higher one for 25. It found one for 1 of the 2 that had none.", "In 14 random cases with no spin in the narrower cells, VASP's r²SCAN+rVV10 gave the saddles' heights over their two ends within 0.008 eV of this program's on average (1.0% of their mean size), and 0.04 eV at worst."], "outcome": "The top is a saddle that was converged on DFT's forces, with a negative curvature along its mode. DFT relaxations from its two sides gave the structures before and after it. Those could stop at 0.05 eV/Å, so either may be a shelf and no true minimum.", "top_above_the_reactants_eV": {"covered": {"rev-vdW-DF2": 0.13, "r²SCAN+rVV10": 0.18, "optB88-vdW": 0.19, "RPBE": 0.15, "range": "0.06 eV, 37% of their mean size (0.06 eV without RPBE)"}, "clean": {"r²SCAN+rVV10": 0.54, "optB88-vdW": 0.29, "RPBE": 0.29}}, "top_above_the_free_molecule_eV": {"covered": {"rev-vdW-DF2": -5.55, "r²SCAN+rVV10": -6.11, "optB88-vdW": -6.04, "RPBE": -1.46, "range": "4.65 eV, 97% of their mean size (0.56 eV without RPBE)", "signs": "agree"}, "clean": {"r²SCAN+rVV10": -5.96, "optB88-vdW": -6.31, "RPBE": -2.99}}, "rise_of_the_top_from_the_clean_face_eV": {"r²SCAN+rVV10": -0.15, "optB88-vdW": 0.27, "RPBE": 1.53, "signs": "differ"}, "entrance": "PET-MAD pressed the molecule through the layer onto the slab and lifted it off in several ways, and DFT relaxed only the highest point of the lowest one or two, with the height of its centre held and springs that keep its bonds from stretching far, which can raise it. A point whose layer then moved by over 0.8 Å is passed over, so the easiest way in may be lower. It lay 3.3 Å from the slab, and at -0.53 eV against the free molecule in rev-vdW-DF2. So no clear barrier over the gas was seen, but the potential may hide one further in. The layer moved by up to 0.3 Å in that relaxation, so a point further in may lie higher.", "rates": {"about": "By transition-state theory, at kT/h over the highest in free energy of the top and the two sides, with no tunnelling, diffusion or count of equivalent paths. Where two fragments meet, a constant is per site, and is to be multiplied by both coverages. The adsorbate's atoms vibrate harmonically on a rigid slab, with imaginary modes and those under 50 cm⁻¹ raised to that, which understates the entropy of what is loosely bound. They leave out the layer's own vibrations and the entropy of its arrangements. The products apart have no energy here, so no rise to them is counted.", "°C": [200, 300, 400], "forward": {"rev-vdW-DF2_zero_point_change_to_the_top_eV": -0.01, "rev-vdW-DF2_prefactor_over_the_top_at_300_°C_per_s": "2.1e+12", "log10_rate_constant_per_s": {"rev-vdW-DF2": [11.0, 11.2, 11.4], "r²SCAN+rVV10": [10.4, 10.8, 11.0], "optB88-vdW": [10.3, 10.7, 10.9], "RPBE": [10.8, 11.1, 11.3], "range": [0.7, 0.5, 0.5], "range_without_RPBE": [0.7, 0.5, 0.5]}}, "from_the_gas": {"about": "Of an ideal gas that is trapped at every collision, and then either leaves or takes this step, on 15 sites a nm². It assumes a free way to where the path begins, which may be a ready hole in the layer, so the real chance may be orders of magnitude lower.", "collisions_per_site_and_s_at_10_Pa": [3700.0, 3400.0, 3100.0], "log10_chance_per_collision_if_the_way_in_is_free": {"rev-vdW-DF2": [0.0, 0.0, 0.0], "r²SCAN+rVV10": [0.0, 0.0, 0.0], "optB88-vdW": [0.0, 0.0, 0.0], "RPBE": [0.0, 0.0, 0.0], "range": [0.0, 0.0, 0.0], "range_without_RPBE": [0.0, 0.0, 0.0]}}}, "in_rev-vdW-DF2": {"apart": {"Cu(hfac)2*": "Cu to 4 Al and 1 Cu; O to 1 Al (×3); C to 1 Al (×2); F to 1 Al; O to 2 Al"}, "along_the_path": {"before": {"eV_against_the_top_on_the_structures_mesh": -0.1, "parting_Cu1–O16_Å": 2.18, "bonded": "Cu to 4 Al and 1 Cu; O to 1 Al (×3); C to 1 Al (×2); O to 2 Al"}, "top": {"eV_against_the_top_on_the_structures_mesh": 0.0, "parting_Cu1–O16_Å": 3.05, "bonded": "Cu to 4 Al and 1 Cu; O to 1 Al (×2); C to 1 Al (×2); O to 2 Al (×2)"}, "after": {"eV_against_the_top_on_the_structures_mesh": 0.0, "parting_Cu1–O16_Å": 3.11, "bonded": "Cu to 4 Al and 1 Cu; O to 1 Al (×2); C to 1 Al (×2); O to 2 Al (×2)"}}, "at_the_top": {"bonds_to_the_slab_Å": {"Cu1–Cu(s)": [2.34], "Cu1–Al(s)": [2.61, 2.67, 2.68, 2.7], "O2–Al(s)": [1.87], "C6–Al(s)": [2.11], "O7–Al(s)": [1.78], "O16–Al(s)": [1.87, 2.29], "C20–Al(s)": [2.13], "O21–Al(s)": [1.89, 1.91]}, "own_bonds_Å": {"Cu1–O2": 2.05, "O2–C3": 1.36, "C3–C4": 1.34, "C4–C6": 1.48, "C6–O7": 1.44, "C6–C8": 1.52, "C8–F9": 1.36, "C8–F10": 1.38, "C8–F11": 1.35, "C3–C12": 1.51, "C12–F13": 1.35, "C12–F14": 1.37, "C12–F15": 1.35, "O16–C17": 1.36, "C17–C18": 1.34, "C18–C20": 1.48, "C20–O21": 1.5, "C20–C22": 1.52, "C22–F23": 1.37, "C22–F24": 1.35, "C22–F25": 1.36, "C17–C26": 1.5, "C26–F27": 1.37, "C26–F28": 1.36, "C26–F29": 1.35}, "bader_charge_e": -5.12, "bader_charges_e": {"Cu1": 0.0, "O2": -1.32, "C3": 0.54, "C4": -0.01, "C6": -0.01, "O7": -1.3, "C8": 1.67, "F9": -0.64, "F10": -0.68, "F11": -0.62, "C12": 1.72, "F13": -0.63, "F14": -0.64, "F15": -0.62, "O16": -1.39, "C17": 0.55, "C18": -0.03, "C20": -0.09, "O21": -1.41, "C22": 1.7, "F23": -0.67, "F24": -0.62, "F25": -0.63, "C26": 1.73, "F27": -0.64, "F28": -0.62, "F29": -0.63}, "work_function_eV": {"the_layer_alone": 4.44, "with_it": 4.77}, "wavenumbers_cm-1": "36 46 56 64 66 68 68 69 76 77 83 85 94 104 107 125 137 153 163 164 181 188 205 236 237 253 267 287 298 304 329 343 354 355 362 377 428 459 472 480 487 491 496 512 520 549 564 576 597 617 631 649 658 685 686 724 733 756 790 820 840 842 870 923 938 992 1012 1024 1045 1052 1063 1073 1082 1101 1106 1128 1134 1171 1175 1253 1271 1331 1332 1653 1667 3107 3108", "to_the_nearest_spectators_Å": ["F25–H(l) 2.36", "F14–H(l) 2.41", "F25–H(l) 2.56"], "structure_Å": "Cu1 0.00 0.00 0.81; O2 1.39 -1.37 1.44; C3 2.35 -1.09 2.36; C4 3.12 0.01 2.42; H5 3.86 0.04 3.22; C6 3.05 1.21 1.55; O7 1.72 1.50 1.08; C8 3.53 2.38 2.40; F9 4.83 2.22 2.77; F10 3.46 3.59 1.74; F11 2.81 2.55 3.53; C12 2.50 -2.17 3.40; F13 3.44 -1.90 4.33; F14 2.85 -3.37 2.82; F15 1.33 -2.39 4.05; O16 -3.00 0.39 1.24; C17 -3.57 1.06 2.27; C18 -3.61 2.39 2.42; H19 -4.11 2.78 3.30; C20 -3.02 3.41 1.52; O21 -1.83 2.93 0.75; C22 -2.51 4.51 2.44; F23 -1.86 5.51 1.77; F24 -1.61 4.05 3.35; F25 -3.53 5.08 3.13; C26 -4.16 0.14 3.30; F27 -4.99 -0.77 2.71; F28 -3.21 -0.57 3.95; F29 -4.89 0.79 4.24; Cu(s) -0.32 0.20 -1.50; Al(s) -2.14 1.30 -0.16; Al(s) 1.24 1.96 -0.58; Al(s) -1.56 -1.71 -0.51; Al(s) 1.52 -1.75 -0.38; Al(s) 4.22 0.83 -0.16; Al(s) -4.17 -0.70 -0.39; Al(s) -4.30 3.78 -0.15; Al(s) -1.19 4.14 -0.58; H(l) -5.45 4.69 1.82; H(l) 0.92 -4.77 2.54; H(l) -4.09 7.31 2.01"}}, "notes": ["Cu(hfac)2* is bound differently on the clean face (Cu to 4 Al and 1 Cu; O to 1 Al (×3); C to 1 Al (×2); F to 1 Al; O to 2 Al), so the two faces' values are of unlike states.", "The two faces' tops are bound in unlike ways, so their difference includes a change of path."], "doubts": ["Some of these results are doubtful; see the notes after them."], "notes_on_the_results": {"doubts": ["Cu(hfac)2*, with the layer, moves an atom of the slab by about 0.94 Å, so it doesn't simply lie on the face as that was cut.", "On PET-MAD 8 of 56 starts of Cu(hfac)2* broke up, so it may split where it reaches the slab, as most of those starts put it in a ready hole in the layer. Its state is only the lowest that stayed whole.", "On PET-MAD 41 of 112 starts of Cu(hfac)2* on the clean face broke up, so it may split as it lands. Its state is only the lowest that stayed whole.", "On a rigid slab the saddle has no imaginary mode, so its lowest one is left out of the rates.", "The top, with the layer, moves an atom of the slab by about 1.1 Å, so it doesn't simply lie on the face as that was cut."]}, "run_times": ["a search for a fragment's layers with the learned potential PET-MAD (210 atoms): 7,570 s on 16 vCPUs (AMD EPYC).", "anneals by molecular dynamics, and relaxations with a learned potential, and not DFT (138 atoms): 51 s on one shared H100.", "relaxations with a learned potential, and not DFT (138 atoms): 1 s on one shared H100.", "rev-vdW-DF2 relaxation of a slab in our DFT code, 5 runs (138 atoms): 138 to 433 s each on 16 vCPUs (AMD EPYC).", "rev-vdW-DF2 single point on a slab in our DFT code, with a search for lower electronic states, 4 runs (138 to 167 atoms): 48 to 500 s each on 16 vCPUs (AMD EPYC).", "a search for a fragment's poses with the learned potential PET-MAD (139 atoms): 3,090 s on 16 vCPUs (AMD EPYC).", "a search for a step's saddles with the learned potential PET-MAD, 2 runs (139 to 167 atoms): 2,222 to 2,871 s each on 16 vCPUs (AMD EPYC, Intel Xeon).", "a search for a fragment's poses among spectators with the learned potential PET-MAD (167 atoms): 4,151 s on 16 vCPUs (Intel Xeon).", "rev-vdW-DF2 search for a saddle and its ends in our DFT code, with the learned potential PET-MAD choosing the steps (167 atoms): 1,341 s on 16 vCPUs (Intel Xeon).", "r²SCAN+rVV10 single point on a slab in our DFT code, with a search for lower electronic states, 2 runs (138 to 167 atoms): 249 to 340 s each on 16 vCPUs (AMD EPYC, Intel Xeon).", "optB88-vdW single point on a slab in our DFT code, with a search for lower electronic states, 2 runs (138 to 167 atoms): 92 to 125 s each on 16 vCPUs (AMD EPYC).", "RPBE single point on a slab in our DFT code, with a search for lower electronic states, 2 runs (138 to 167 atoms): 94 to 106 s each on 16 vCPUs (AMD EPYC).", "rev-vdW-DF2 force constants of an adsorbate by finite differences in our DFT code, 5 runs (167 atoms): 840 to 2,446 s each on 16 vCPUs (AMD EPYC, Intel Xeon)."]}